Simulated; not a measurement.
{"formula": "Ba3AgAu2", "space_group": "Cmmm", "property": "Mössbauer parameters", "of": {"nucleus": "197Au"}, "method": {"name": "r²SCAN", "program": "dft", "known_error": "Those of linear gold(I) were 11 to 38% too small, and those of square-planar gold(III) up to 1.9 mm/s off, most of all where the measured one is near zero."}, "notes": ["Spin–orbit coupling is left out, which can move the gradients at and beside Au. In our tests it moved some heavy elements' by next to nothing, and Bi's in Bi₂Se₃ by over half.", "The line was fitted to shifts from −1.47 to +2.45 mm/s, so one outside that range may be further off."], "values": {"sites": {"Au": {"isomer_shift_mm_per_s": null, "quadrupole_splitting_mm_per_s": -0.27, "Vzz_1e21_V_per_m2": -2.52, "asymmetry": 0.4, "Vzz_axis": "along a"}}}, "structure": {"cell": {"a": 5.675, "b": 17.011, "c": 4.011}, "sites": [["Ba", "2a", 0, 0, 0], ["Ba", "4i", 0, 0.3284, 0], ["Ag", "2c", 0.5, 0, 0.5], ["Au", "4j", 0, 0.1626, 0.5]], "relaxed_in": "r²SCAN", "starting_structure": "a calculated one from the Alexandria database"}, "ground_state": {"method": "r²SCAN", "program": "dft", "energy_above_hull_meV_per_atom": 33, "magnetic_order": "none"}, "notes_on_the_results": {"notes": ["The parameters are for atoms at rest. Velocities are for the γ ray of 77.3 keV. The splitting has the sign of eQVzz, for the ground level's tabulated quadrupole moment Q of +547 mb (Stone, IAEA, INDC(NDS)-0833, 2021).", "At Au the isomer shift comes out as +7.26 mm/s.", "By Löwdin's projections in the DFT code, Au's d orbitals hold 9.72 electrons, and dxy + dx²−y² − (dxz + dyz)/2 − dz² is 0.00, with z along the axis of Vzz. These counts move charge from anions to cations, so they compare only between sites with like neighbours, and to about 0.03 electron. A positive imbalance makes Vzz more positive, but uneven p orbitals, which aren't counted, often outweigh it.", "The isomer shift is against a source in Pt, from the density at the nucleus by a straight line that is fitted to the measured shifts of 12 sites. It misses those by nearly a fifth of their range, so the shift isn't given as a value."]}, "run_times": {"this_property": ["r²SCAN single point with electric field gradients (6 atoms, 2,112 k-points): 1.7 min on 4 vCPUs (Intel Xeon).", "r²SCAN single point with electric field gradients on a coarser k-mesh as a check (6 atoms, 972 k-points): 27 s on 4 vCPUs (Intel Xeon).", "r²SCAN single point (6 atoms, 432 k-points): 25 s on 4 vCPUs (AMD EPYC).", "Together these used 10 vCPU-minutes."]}}